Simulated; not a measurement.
{"formula": "Mn4ZnC2P", "space_group": "P-6m2", "property": "orbital make-up of the electronic states", "method": {"name": "r²SCAN, with Löwdin's projections of the states", "program": "our DFT code", "known_error": "In our tests on 61 crystals, our DFT code and VASP agreed within 0.05 eV on a centre and 1 point on a share nine times in ten, but another choice of orbitals often changes a share by 10 to 60% of itself, and typically moves a centre by 0.1 eV, or by 0.3 for an early metal's d and 0.7 for a metal's p."}, "notes": ["Our DFT code projects the states on free atoms' orbitals, made orthogonal by Löwdin's method, and our own script averages over energy, so counts and shares are approximate.", "A shell's centre is the mean energy of the middle 80% of its filled states, over all its element's atoms, and its marks are the means around their 10% and 90% points. Its count includes its share of the bonds, so a formally empty shell has one too.", "In our tests against measurement (in arXiv:1505.05245 and arXiv:2007.11150), r²SCAN put the d states of Zn and Cd 1.6 to 3.2 eV too high.", "Energies are from the Fermi level, and states are counted down to −12 eV, or −17 for Zn 3d, C 2p and P 3p. A shell may have gaps between its marks, so its centre is a mean and needn't be a level. Weight in a distant band can pull a mark far out, and the centre too.", "Densities of states are of both spins, and are converged to about 5%, except beside narrow peaks and in dips. Those at the Fermi level are averaged over about 0.1 eV, so beside a steep edge they take in its tail.", "The rest of the states lies in shells that aren't named, such as most elements' outer s, or in no orbital, as between the atoms. Most metals' empty p shells aren't projected on, so their neighbours' counts and shares take in part of that weight.", "The remaining notes are on the crystal's structure and ground state.", "r²SCAN can give a metal moments that are too large, or that the real one lacks, and can choose the wrong order."], "structure": {"cell": {"a": 2.972, "c": 11.487}, "sites": [["Mn", "2g", 0, 0, 0.3604], ["Mn", "2h", "1/3", "2/3", 0.181], ["Zn", "1a", 0, 0, 0], ["C", "2i", "2/3", "1/3", 0.2581], ["P", "1d", "1/3", "2/3", 0.5]], "relaxed_in": "r²SCAN", "starting_structure": "a calculated one from the Open Quantum Materials Database"}, "values": {"filled_shells": {"Mn 3d": {"electrons_per_atom": 5.7, "centre_eV": -3.01, "lower_mark_eV": -5.7, "upper_mark_eV": -0.9}, "Zn 3d": {"electrons_per_atom": 10.0, "centre_eV": -7.32, "lower_mark_eV": -7.6, "upper_mark_eV": -7.0}, "C 2p": {"electrons_per_atom": 3.5, "centre_eV": -5.15, "lower_mark_eV": -7.1, "upper_mark_eV": -2.3}, "P 3p": {"electrons_per_atom": 3.7, "centre_eV": -5.04, "lower_mark_eV": -8.4, "upper_mark_eV": -1.9}}, "states_at_the_fermi_level_per_eV_per_atom": 0.19, "mean_states_per_eV_per_atom_in_ranges_from_the_fermi_level": {"−1.5 to 0 eV": 0.47, "−0.3 to 0 eV": 0.2, "0 to 0.3 eV": 0.21, "0 to 1.5 eV": 0.63}, "shares_at_the_fermi_level_percent": {"Mn 3d": 65, "P 3p": 4, "C 2p": 4, "the rest": 26}, "states_at_the_fermi_level_per_eV_per_atom_of_its_element": {"Mn 3d": 0.24, "Zn 3d": 0.006, "C 2p": 0.03, "P 3p": 0.067}}, "ground_state": {"method": "r²SCAN", "program": "our DFT code", "energy_above_hull_meV_per_atom": 123, "magnetic_order": "ferrimagnetic"}, "notes_on_the_results": {"notes": ["Within 1.5 eV of the Fermi level the density of states, per eV and atom and averaged over about 0.1 eV, is highest (1.06) at +1.15 eV. Within 1.5 eV of the Fermi level it is lowest (0.18) at +0.10 eV."]}, "run_times": {"this_property": ["Our DFT code, r²SCAN single point with density of states (8 atoms, 588 k-points, 3,750-point k-mesh for the density of states, spin-polarised): 64 s on 16 vCPUs (Intel Xeon)."]}}